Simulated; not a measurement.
{"formula": "La3Rh2Zn9", "space_group": "Immm", "property": "relaxed structure and formation energy", "method": {"name": "r²SCAN", "program": "dft", "known_error": "On alloys and other crystals with few anions or none in our tests, it missed measured formation enthalpies by 0.05 eV per atom and volumes by 1.5% on average. Its competing phases and elements may have used any of our builds. Put on one zero, their energies agreed within 0.13 meV per atom in nine of ten, but about one magnetic run in fifty ended in another state."}, "notes": ["A learned potential took the relaxation's first steps, and DFT finished it. No distortion of lower symmetry was looked for, except any that an order of spins or orbitals brings, so the crystal may be unstable against one.", "The hull is built from a list of measured and predicted phases of these elements, in the same method. Most of those were relaxed by a learned potential and then loosely by DFT, which in a few left the potential's cell as it was.", "In our tests the cohesive energies of 22 transition metals missed by 0.4 eV per atom on average, and a compound carries its elements' errors in proportion.", "The states at the Fermi level are averaged over about 0.1 eV.", "A label such as La1 counts that element's sites, in the structure's order.", "The formation energy is relative to double hcp La, fcc Rh and hcp Zn.", "Our list of phases has no other structure of this formula, so none was compared."], "values": {"formation_energy_eV_per_atom": -0.444, "energy_above_hull_meV_per_atom": 65, "cohesive_energy_eV_per_atom": 3.01, "band_gap_eV": 0.0, "states_at_fermi_level_per_eV_per_atom": 0.49, "unenhanced_sommerfeld_coefficient_mJ_per_K2_per_mol_of_atoms": 1.16, "density_g_per_cm3": 7.63, "volume_Å3_per_atom": 18.83, "magnetic_order": "none", "dimensions_of_bonding": 3, "is_polar": false, "nearest_neighbours_Å": {"Zn–Zn": 2.53, "Rh–Zn": 2.58, "La–Rh": 3.03, "La–Zn": 3.06}, "neighbours": {"La1": "12 Zn (4 at 3.06 and 8 at 3.31 Å), 4 Rh at 3.67 Å and 2 La at 3.90 Å", "La2": "2 Rh at 3.03 Å, 14 Zn at 3.14 to 3.55 Å and 1 La at 3.90 Å", "Rh": "8 Zn (2 at 2.58, 4 at 2.71 and 2 at 2.81 Å) and 2 La at 3.03 Å", "Zn1": "4 Zn at 2.53 Å, 4 Rh at 2.81 Å and 4 La at 3.32 Å", "Zn2": "5 Zn at 2.53 to 3.07 Å, 2 Rh at 2.71 Å and 4 La (1 at 3.06, 2 at 3.14 and 1 at 3.55 Å)", "Zn3": "1 Rh at 2.58 Å, 4 Zn (2 at 2.61, 1 at 2.73 and 1 at 2.88 Å) and 5 La (2 at 3.20, 2 at 3.31 and 1 at 3.32 Å)"}, "shortest_distances_of_other_pairs_Å": {"Rh–Rh": 3.47}, "lowest_mixture_of_other_formulas": [{"formula": "LaZn4", "space_group": "Cmcm", "share_of_atoms": 0.476, "formation_energy_eV_per_atom": -0.372, "structure_is_from": "the Materials Project"}, {"formula": "LaRhZn2", "space_group": "Pnma", "share_of_atoms": 0.381, "formation_energy_eV_per_atom": -0.626, "structure_is_from": "our own calculations"}, {"formula": "LaRh2Zn3", "space_group": "P6/mmm", "share_of_atoms": 0.143, "formation_energy_eV_per_atom": -0.65, "structure_is_from": "our own calculations"}], "energy_above_that_mixture_meV_per_atom": 65}, "structure": {"cell": {"a": 4.429, "b": 9.325, "c": 12.763}, "sites": [["La", "2a", 0, 0, 0], ["La", "4i", 0, 0, 0.3058], ["Rh", "4h", 0, 0.186, 0.5], ["Zn", "2d", 0.5, 0, 0.5], ["Zn", "8l", 0, 0.2838, 0.1202], ["Zn", "8l", 0, 0.3535, 0.3396]], "relaxed_in": "r²SCAN", "before_relaxation": {"source": "a calculated one from the Alexandria database", "space_group": "Immm", "cell": {"a": 4.484, "b": 9.512, "c": 12.636}, "sites": [["La", "2a", 0, 0, 0], ["La", "4i", 0, 0, 0.3039], ["Rh", "4h", 0, 0.1725, 0.5], ["Zn", "2d", 0.5, 0, 0.5], ["Zn", "8l", 0, 0.2824, 0.123], ["Zn", "8l", 0, 0.3561, 0.3439]]}}, "notes_on_the_results": {"notes": ["No lower state came from starting with parallel spins."]}, "run_times": {"relaxation_and_ground_state": ["The learned potential PET-MAD, first guess at the structure, which DFT may not use (14 atoms): 17 s on 4 vCPUs (AMD EPYC).", "r²SCAN single point, 2 runs (14 atoms): 21 s (135 k-points, light settings) and 22 s (45 k-points, spin-polarised) on 4 vCPUs (Intel Xeon).", "r²SCAN single point, 3 runs (14 atoms): from 8 s (400 k-points) to 10 s (135 k-points, spin-polarised, light settings) on 16 vCPUs (AMD EPYC), summing to 28 s.", "r²SCAN relaxation, 2 runs (14 atoms): 13 s (135 k-points, 5 steps) and 14 s (400 k-points, 4 steps) on 16 vCPUs.", "r²SCAN single point with band energies (14 atoms, 189 k-points, bands at 161 k-points): 21 s on 16 vCPUs (Intel Xeon).", "Together these used 24 vCPU-minutes."]}}